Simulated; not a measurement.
{"material": "TaN on GaSb(001)", "family": "semiconductors under one contact", "design": {"semiconductor": "GaSb", "face": "(001)", "contact": "TaN"}, "name": "TaN on GaSb(001)", "semiconductor": "GaSb", "semiconductor_face": "(001)", "contact": "TaN", "contact_structure": "rock salt", "contact_space_group": "Fm-3m", "spin": "none, so any magnetic order is left out", "terminating_element": null, "segregated_element": null, "method": "Periodic cells of alternating semiconductor and contact, each with two interfaces and its own orientation of the contact, which takes the strain. The learned potential PET-MAD chose each cell's endings and arrangement. Our DFT code then relaxed all but the semiconductor's middle in r²SCAN (PAW, 480 eV). A barrier joins r²SCAN's Fermi level to the bulk's HSE06 band edges through the electrostatic potential in that middle, with spin–orbit coupling in the valence edge. It and the interface energy are means of the cell's two interfaces. The interface energy is against the bulk semiconductor and a bulk supercell of the strained contact that is free to distort, at the chemical potentials given, which are in the middle of any range that is left free, and against the pure element for any added atoms. That supercell has the area in which the cell was searched, and is at least 8 Å thick. The interface energy with no reservoir has each cell at the potentials that favour it least, of those that the two crystals allow. A relaxation has settled once its forces are under 0.12 eV/Å and the next step promises under 0.03 eV, or once they are under 0.35 eV/Å and two steps have gained under 0.03 eV.", "check_against_measurements": {"summary": "The calculated electron barriers were compared with 84 published values, for cleanly laid metals and a few silicides on 16 semiconductors, and their difference between two semiconductors under one contact was 0.42 eV off (root mean square), or 0.38 eV without two partly finished cases. Diamond, SiC, GaN and ZnO were then set aside, as their barriers had been 0.6 to 1.2 eV off in separate checks of changing the contact, and on the other eleven it was 0.30 eV off, against 0.58 eV for predicting none, with barriers that were 0.16 eV too low on average, and nearly 0.4 eV on ZnS, ZnTe and CdTe. The difference between two contacts on one III–V crystal was worse than predicting none, and so was that between two nitrides or other such compounds on Si or Ge. On Ge, counting a later comparison, six of the seven contacts that were calculated under 0.35 eV measure 0.49 to 0.60. The ordered alloys, InAs, GaSb, AlSb, AlP, BP, BAs, BeTe, CdSe, the polar faces of CdS, compound contacts on any of these but Si and Ge, hole barriers, interface energies and the effect of changing the face are unchecked.", "properties": {"electron barrier": {"bar": "missed, with an error in a change of 0.42 eV, against a bar of 0.40 and 1.50 for predicting no change, once two partly finished cases are counted", "least_change_taken_as_resolved": "0.45 eV"}}, "failed": {"a barrier's change between two contacts on one III–V crystal": "an error in a change of 0.22 eV, against a bar of 0.40 and 0.17 for predicting no change", "a barrier's change between two nitrides or other such compounds on Si or Ge": "an error in a change of 0.36 eV, against a bar of 0.40 and 0.26 for predicting no change"}}, "notes": ["with one cell, the barrier is that of the arrangement found, and another search could give a different one", "every interface is clean and at 0 K; the search lets the outer 3 to 4 Å of each crystal mix, which for a reactive metal can take up most or all of the contact, as that may be only 11 Å thick", "the search is short and can miss the lowest arrangement, and the barriers have no image lowering or band bending", "the k-mesh is shifted to leave out the zone's centre, so states at a band's very edge aren't sampled; a negative barrier means that the Fermi level lies in the band, and its size is rough", "VASP supplied the band edges' small steps from the k-mesh to the true extrema, and the spin–orbit shift"], "caution": "Some of these results are doubtful; see the notes after them.", "electron_barrier_eV": 0.55, "hole_barrier_eV": -0.01, "hse06_band_gap_eV": 0.54, "interface_energy_J_per_m2": 1.06, "interface_energy_with_no_reservoir_J_per_m2": 1.52, "values_are": "means over the cells", "cells_without_a_result": 0, "barrier_standard_error_eV": 0.14, "barrier_standard_error_is": "from the 0.14 eV by which such a contact's cells usually scatter", "chemical_potentials_against_the_elements_eV": {"Ga": -0.23, "Sb": -0.23, "Ta": -0.96, "N": -0.96}, "cells": [{"contact_face": "(100)", "contact_strains_percent": [-1.4, -1.4], "area_angstrom2": 37.6, "formula": "Ga17N24Sb18Ta22", "electron_barrier_eV": 0.55, "hole_barrier_eV": -0.01, "interface_energy_J_per_m2": 1.06, "rough_electron_barriers_at_the_semiconductors_upper_and_lower_faces_from_the_field_in_its_middle_eV": [0.61, 0.49], "k_mesh": [4, 4, 1], "largest_force_eV_per_angstrom": 0.135, "relaxation_settled": false, "thickest_mixed_layer_angstrom": 0.0, "contact_atoms": 46, "contact_atoms_over_3.6_angstrom_from_the_semiconductors": 34, "structure_from_the_learned_potential": {"lattice_angstrom": [[4.336, 4.336, 0.0], [-4.336, 4.336, 0.0], [0.004, 2.222, 41.408]], "species": ["N", "N", "N", "N", "Ta", "Ta", "Ta", "Ta", "Ta", "N", "Ta", "Ta", "N", "N", "N", "Sb", "Sb", "Ga", "Ga", "Sb", "Sb", "Ga", "Ga", "Sb", "Sb", "Ga", "Ga", "Sb", "Sb", "Ga", "Ga", "Sb", "Sb", "Ga", "Ga", "Sb", "Sb", "Ga", "Ga", "Sb", "Sb", "Ga", "Ga", "Sb", "Sb", "Ga", "Ga", "Sb", "Sb", "Ga", "N", "N", "N", "N", "Ta", "Ta", "Ta", "Ta", "Ta", "Ta", "Ta", "N", "N", "N", "N", "N", "N", "N", "N", "Ta", "Ta", "Ta", "Ta", "N", "N", "N", "N", "Ta", "Ta", "Ta", "Ta"], "cartesian_positions_angstrom": [[2.144, 4.261, -18.169], [-0.019, 2.27, -18.124], [-0.011, 6.606, -18.131], [-2.184, 4.28, -18.13], [-0.053, 4.437, -17.934], [-2.182, 2.131, -17.906], [-2.18, 6.419, -17.892], [4.34, 4.418, -17.876], [2.159, 4.356, -16.004], [0.042, 4.337, -15.896], [-0.019, 2.159, -15.845], [-0.026, 6.543, -15.852], [2.152, 6.461, -15.782], [2.151, 2.248, -15.779], [4.253, 4.348, -15.695], [0.004, 2.815, -13.003], [0.002, 5.872, -13.009], [2.166, 6.514, -11.531], [2.173, 2.173, -11.526], [-2.263, 4.341, -9.977], [2.268, 4.345, -9.977], [0.001, 4.339, -8.529], [-4.334, 4.341, -8.351], [0.001, 2.209, -6.902], [0.001, 6.47, -6.904], [-2.168, 2.168, -5.366], [2.168, 2.168, -5.366], [-2.168, 4.336, -3.833], [2.168, 4.336, -3.833], [0.0, 0.0, -2.3], [0.0, 4.336, -2.3], [0.0, 2.168, -0.766], [0.0, 6.504, -0.766], [-2.168, 2.168, 0.766], [2.168, 2.168, 0.766], [-2.168, 4.336, 2.3], [2.168, 4.336, 2.3], [0.0, 0.0, 3.833], [0.0, 4.336, 3.833], [0.0, 2.168, 5.366], [0.0, 6.504, 5.366], [-2.168, 2.183, 6.89], [2.167, 2.149, 6.929], [2.169, 4.363, 8.409], [-2.166, 4.302, 8.468], [0.046, 4.321, 10.001], [4.294, 4.32, 10.001], [-0.303, 6.471, 11.521], [0.274, 2.137, 11.525], [-2.18, 2.867, 12.295], [-0.052, 4.398, 14.407], [-2.161, 2.224, 14.382], [0.038, 0.063, 14.391], [-2.16, 6.525, 14.402], [-0.053, 6.572, 14.445], [0.059, 2.22, 14.448], [-2.169, 4.42, 14.518], [2.082, 6.554, 16.456], [0.048, 0.062, 16.491], [0.089, 4.392, 16.48], [2.081, 2.233, 16.512], [-0.093, 6.568, 16.72], [2.228, 4.398, 16.731], [-0.107, 2.228, 16.729], [-2.091, 4.389, 16.744], [-2.277, 2.228, 18.732], [0.073, 0.058, 18.743], [0.078, 4.4, 18.742], [2.064, 2.232, 18.739], [-0.094, 2.235, 19.016], [-2.101, 4.392, 18.996], [2.229, 4.398, 18.995], [-0.093, 6.565, 19.008], [2.15, 4.314, 21.272], [-0.012, 6.668, 21.233], [-0.006, 2.332, 21.284], [-2.186, 4.322, 21.258], [-0.014, 0.155, 20.986], [-2.176, 2.157, 21.001], [2.153, 2.163, 21.0], [-0.009, 4.483, 20.991]]}, "structure_relaxed_in_r2scan": {"lattice_angstrom": [[4.336, 4.336, 0.0], [-4.336, 4.336, 0.0], [0.097, 2.119, 41.494]], "species": ["N", "N", "N", "N", "Ta", "Ta", "Ta", "Ta", "Ta", "N", "Ta", "Ta", "N", "N", "N", "Sb", "Sb", "Ga", "Ga", "Sb", "Sb", "Ga", "Ga", "Sb", "Sb", "Ga", "Ga", "Sb", "Sb", "Ga", "Ga", "Sb", "Sb", "Ga", "Ga", "Sb", "Sb", "Ga", "Ga", "Sb", "Sb", "Ga", "Ga", "Sb", "Sb", "Ga", "Ga", "Sb", "Sb", "Ga", "N", "N", "N", "N", "Ta", "Ta", "Ta", "Ta", "Ta", "Ta", "Ta", "N", "N", "N", "N", "N", "N", "N", "N", "Ta", "Ta", "Ta", "Ta", "N", "N", "N", "N", "Ta", "Ta", "Ta", "Ta"], "cartesian_positions_angstrom": [[2.019, 4.397, -18.16], [-0.114, 2.234, -18.103], [-0.104, 6.578, -18.17], [-2.26, 4.383, -18.107], [-0.107, 4.425, -17.776], [-2.287, 2.239, -17.749], [-2.262, 6.545, -17.769], [4.19, 4.397, -17.762], [2.189, 4.375, -15.949], [-0.012, 4.355, -15.75], [0.025, 2.191, -15.729], [-0.103, 6.483, -15.727], [2.116, 6.468, -15.711], [2.109, 2.294, -15.592], [4.229, 4.379, -15.582], [-0.008, 2.84, -12.897], [-0.016, 5.836, -12.904], [2.149, 6.512, -11.463], [2.148, 2.166, -11.451], [-2.279, 4.336, -9.907], [2.278, 4.343, -9.916], [0.001, 4.336, -8.508], [-4.342, 4.34, -8.292], [0.0, 2.214, -6.881], [0.0, 6.461, -6.884], [-2.168, 2.168, -5.366], [2.168, 2.168, -5.366], [-2.168, 4.336, -3.833], [2.168, 4.336, -3.833], [0.0, 0.0, -2.3], [0.0, 4.336, -2.3], [0.0, 2.168, -0.766], [0.0, 6.504, -0.766], [-2.168, 2.168, 0.766], [2.168, 2.168, 0.766], [-2.168, 4.336, 2.3], [2.168, 4.336, 2.3], [0.0, 0.0, 3.833], [0.0, 4.336, 3.833], [0.0, 2.168, 5.366], [0.0, 6.504, 5.366], [-2.169, 2.188, 6.877], [2.168, 2.149, 6.911], [2.17, 4.359, 8.38], [-2.167, 4.308, 8.44], [0.047, 4.331, 9.969], [4.292, 4.331, 9.969], [-0.293, 6.472, 11.448], [0.204, 2.144, 11.463], [-2.212, 3.134, 12.059], [-0.082, 4.365, 14.31], [-2.208, 2.167, 14.362], [0.01, 0.017, 14.296], [-2.192, 6.433, 14.294], [-0.115, 6.532, 14.338], [0.058, 2.189, 14.358], [-2.203, 4.301, 14.436], [2.148, 6.554, 16.387], [-0.003, -0.011, 16.387], [-0.029, 4.309, 16.384], [2.131, 2.197, 16.415], [-0.019, 6.493, 16.734], [2.139, 4.359, 16.742], [-0.026, 2.16, 16.799], [-2.179, 4.382, 16.807], [-2.187, 2.179, 18.848], [-0.037, 0.018, 18.775], [-0.019, 4.356, 18.804], [2.152, 2.201, 18.744], [-0.008, 2.187, 19.058], [-2.199, 4.369, 19.014], [2.145, 4.339, 19.06], [-0.03, 6.528, 19.043], [2.151, 4.329, 21.398], [-0.027, 6.498, 21.307], [-0.007, 2.164, 21.367], [-2.182, 4.35, 21.292], [-0.019, 0.001, 21.082], [-2.19, 2.15, 21.115], [2.153, 2.193, 21.073], [-0.011, 4.322, 21.093]]}}], "notes_on_the_results": {"notes": ["the relaxation of cell 1 stopped before it had settled, so those values aren't a fully relaxed interface's", "at this strain the contact's ideal crystal is unstable, and distorts in the cell as it does in the bulk; the interface energy is rough, since a thin film needn't distort just as that bulk does, and each 0.03 eV an atom between them is worth about 0.3 J/m², or 28% of the interface energy", "at hole barriers under −0.07 eV the Fermi level is inside r²SCAN's own valence band, whose holes may hold the barrier up", "the search could add or remove atoms at the chemical potentials given, as if from a reservoir, and the interface energy includes what that gained; had the two crystals been their only source, with pure elements left over, the same cells would give 1.52 J/m², or less if those elements reacted in turn", "the calculated gap is 0.2 to 0.4 eV narrower than the measured one"]}, "run_times": ["structure search with the learned potential PET-MAD (81 atoms): 555 s on 16 vCPUs (AMD EPYC).", "r²SCAN relaxation in our DFT code (81 atoms): 355 s on 16 vCPUs (AMD EPYC).", "r²SCAN single point in our DFT code (81 atoms): 259 s on 16 vCPUs (AMD EPYC).", "relaxation of the strained bulk contact with the learned potential PET-MAD (2 atoms): 20 s on 4 vCPUs (Intel Xeon).", "relaxations of a shaken bulk supercell with the learned potential PET-MAD (32 atoms): 45 s on 16 vCPUs (AMD EPYC).", "r²SCAN relaxation of a bulk supercell of the contact in our DFT code (32 atoms): 41 s on 16 vCPUs (Intel Xeon).", "r²SCAN single point of a bulk supercell of the contact in our DFT code, 2 runs (32 atoms): 15 to 92 s each on 16 vCPUs (AMD EPYC, Intel Xeon).", "r²SCAN single points of the bulk references in our DFT code (2 atoms): 4 s on 16 vCPUs (AMD EPYC)."]}